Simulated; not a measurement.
{"material": "amorphous SiO₂/largely crystalline HfO₂ with an oxide layer of 75% Tl and 25% Lu", "family": "dipole layers between amorphous silica and largely crystalline hafnia", "design": {"dopant": "Tl", "codopant": "Lu", "share": 25}, "added_cations_1e14_per_cm2": {"Lu": 1.81, "Tl": 5.44}, "method": "Learned potentials made this structure. NEP89 quenched the two films, and PET-MAD relaxed them, and then, with every mass set to 25 u, melted the middle of the stack at 5000 K, held it at 3200 K for 4.5 ps, cooled it to 1400 K in 9 ps and then to 100 K, and relaxed it. r²SCAN at 500 eV (PAW, Γ point, dipole correction) then relaxed it for up to 12 steps, towards 0.12 eV/Å. Atoms tagged 0 stayed where the potentials put them, and those tagged 2 moved as one body. The undoped stacks' and crystalline oxides' values were calculated beforehand in the DFT code, with the same PAW files. A threshold shift is the vacuum step of a blank, which is the same stack with a layer of HfO₂, less this stack's.", "check_against_measurements": "This method missed its check: for six elements, differences between mean shifts were 0.32 V off, where 0.25 was allowed and predicting no change gives 0.44. That supports a large change's direction, and not its size. The other quantities are unchecked. No measured shift was compared for Lu. No measured shift was compared for Tl.", "limits": "There is no silicon channel, gate metal or fixed charge, and the layer was put at the interface by hand. The potentials have no explicit long-range electrostatics. PET-MAD's energies favour large dipoles more than r²SCAN's do, so it probably exaggerates differences between layers. The slab's free faces can set its gap. The melt's height is fixed by an assumed volume for each oxide, which the added thickness mostly repeats.", "note": "This is one small glass. Its step scatters from glass to glass by 0.6 to 1.2 V, depending on the layer, so only the mean of many is a prediction. A state's shares are as the DFT code divides it among the atoms, and another division would give other shares.", "zero_of_the_shifts": "The blank only adds HfO₂ to HfO₂, which should shift nothing, yet its vacuum step lies 0.26 ± 0.05 V from that of the stack with no layer, for an unknown cause. So the zero of these shifts is unsure by about that much, and those from the blank were mostly more negative than the measured ones.", "threshold_shift_of_all_cells_V": {"mean": -0.872, "standard_error": 0.071, "cells": 125, "mean_from_the_stack_with_no_layer": -0.607}, "r2SCAN": {"vacuum_step_hafnia_less_silica_eV": -0.447, "slab_gap_eV": 2.954, "highest_filled_state_shares": {"O": 0.64, "Si": 0.0, "Hf": 0.02, "Lu": 0.03, "Tl": 0.3}, "lowest_empty_state_shares": {"O": 0.3, "Si": 0.01, "Hf": 0.04, "Lu": 0.01, "Tl": 0.65}, "threshold_shift_V": -1.161, "largest_force_left_eV_per_angstrom": 0.059, "dopants": {"Lu": {"effective_coordination_number": 4.68, "oxygen_bond_angstrom": 2.167, "share_of_its_oxygens_on_Si": 0.22, "share_of_its_oxygens_on_Hf": 0.78}, "Tl": {"effective_coordination_number": 3.64, "oxygen_bond_angstrom": 2.61, "share_of_its_oxygens_on_Si": 0.53, "share_of_its_oxygens_on_Hf": 0.47}}, "Si_O_Si_bridges": 45, "oxygens_on_one_Si": 6, "O_O_bonds": 0}, "structure_from_the_learned_potentials": {"cell_angstrom": [10.5, 10.5, 29.0], "elements": "O O O Si O Si O Si O O O Si Si O Si O Si O O Si O O O Si Si O O O Si Si O Si O Si O Si O Si O Si O O Si O Si O O O O Si O O O O O O O O O O Si O Si O Si O O O O O Si O Hf Hf O Hf O O O O O O Hf O Hf Hf O Hf O Hf O O O O O Hf Hf Hf O O Hf O Hf O O O O Hf Hf O O O Hf O O O Hf O O Hf O O O Hf O O O O O O Hf O Hf O O O Hf O O Hf O O Hf O Lu Lu Tl O Tl O Tl O Tl Tl O Tl O O", "tags": "11101001101000111110100100000011100101010110010010110101001111001000111022211212212212111122111211121212112121212212112221222121211121221212122111111111111111", "positions_angstrom": [[2.798, 5.615, 9.818], [3.686, 0.133, 12.107], [4.654, 10.454, 9.682], [3.048, 6.274, 8.4], [8.381, 8.761, 11.679], [3.704, 4.766, 5.935], [3.866, 1.414, 7.445], [3.43, 9.974, 10.682], [0.632, 8.605, 12.19], [5.513, 8.206, 5.32], [7.713, 6.371, 11.393], [8.765, 9.824, 6.253], [5.03, 0.634, 8.262], [2.208, 0.648, 5.496], [2.037, 7.746, 12.02], [6.378, 8.195, 9.99], [5.643, 7.161, 8.957], [5.865, 7.885, 12.578], [8.333, 1.362, 9.804], [8.962, 6.721, 6.444], [4.754, 5.915, 14.163], [8.94, 5.704, 7.724], [10.147, 10.12, 5.408], [4.056, 4.474, 13.718], [7.987, 1.631, 8.239], [7.657, 6.452, 5.473], [0.04, 3.918, 8.881], [5.44, 9.821, 7.371], [5.764, 9.775, 5.764], [8.961, 4.293, 8.52], [2.95, 8.389, 10.831], [7.062, 7.839, 11.438], [0.433, 1.493, 9.132], [3.611, 1.467, 5.845], [2.461, 5.691, 5.332], [4.688, 7.543, 13.729], [8.666, 0.412, 7.443], [8.779, 1.566, 11.353], [1.766, 6.825, 7.579], [0.838, 10.41, 9.016], [6.324, 6.992, 7.518], [8.012, 4.345, 9.807], [2.314, 4.964, 11.175], [6.371, 1.542, 8.312], [6.106, 6.777, 5.912], [9.772, 0.345, 11.875], [8.414, 3.063, 7.59], [5.112, 5.533, 5.509], [2.173, 0.057, 9.876], [1.471, 6.856, 5.97], [5.758, 5.72, 9.722], [10.298, 9.393, 9.783], [4.819, 0.511, 5.168], [3.507, 4.588, 12.203], [8.879, 8.308, 6.849], [6.299, 4.246, 11.868], [3.632, 4.993, 7.555], [3.628, 3.132, 5.522], [1.485, 6.203, 11.84], [9.878, 2.783, 11.256], [9.895, 9.32, 11.367], [3.124, 7.717, 13.232], [1.202, 9.896, 5.915], [1.726, 8.403, 5.435], [6.918, 5.121, 10.72], [1.096, 9.805, 7.519], [4.09, 7.516, 8.598], [7.354, 10.024, 5.436], [7.59, 1.778, 12.358], [1.717, 3.496, 10.801], [0.43, 2.86, 10.023], [10.402, 6.494, 5.702], [4.162, 9.429, 23.398], [9.419, 9.424, 23.41], [5.309, 0.676, 23.832], [3.006, 9.37, 19.636], [1.739, 4.207, 20.208], [0.383, 2.424, 22.013], [4.488, 6.131, 18.068], [5.634, 5.928, 22.013], [5.305, 4.179, 23.827], [6.97, 5.992, 18.24], [4.158, 5.926, 23.397], [8.165, 2.425, 21.827], [5.859, 0.562, 18.325], [1.5, 0.676, 22.295], [7.017, 4.161, 20.151], [0.459, 0.753, 18.546], [4.482, 3.68, 17.019], [8.522, 5.95, 19.648], [0.386, 9.426, 22.015], [8.16, 5.928, 21.826], [4.269, 0.911, 19.463], [9.73, 2.424, 18.148], [4.264, 4.132, 19.758], [1.495, 7.675, 22.291], [5.789, 4.31, 18.469], [3.043, 2.48, 19.754], [4.5, 9.262, 18.081], [2.869, 0.681, 23.77], [0.391, 4.093, 18.596], [0.062, 7.671, 23.825], [3.022, 6.008, 19.683], [5.305, 7.677, 23.828], [9.543, 4.123, 20.108], [9.601, 0.695, 20.075], [8.123, 0.677, 23.788], [5.761, 7.682, 18.675], [4.16, 2.426, 23.4], [7.039, 0.645, 20.092], [2.908, 5.923, 21.808], [1.918, 9.851, 17.986], [1.496, 4.174, 22.292], [2.914, 9.437, 21.81], [1.792, 0.665, 20.193], [5.64, 9.429, 22.018], [8.33, 2.417, 19.714], [1.841, 7.688, 20.068], [2.865, 4.178, 23.766], [9.417, 2.422, 23.41], [0.38, 5.923, 22.01], [7.029, 7.719, 20.211], [8.12, 7.677, 23.783], [6.75, 4.177, 22.309], [0.062, 4.173, 23.827], [9.658, 5.501, 17.996], [2.912, 2.424, 21.809], [9.577, 9.963, 17.875], [2.866, 7.678, 23.76], [9.49, 7.703, 19.642], [8.524, 9.427, 19.655], [1.793, 2.438, 18.19], [9.414, 5.922, 23.409], [2.477, 7.613, 16.116], [8.119, 4.176, 23.783], [8.169, 9.434, 21.827], [4.051, 2.316, 15.648], [0.066, 0.674, 23.83], [4.312, 7.682, 20.046], [6.754, 0.678, 22.312], [6.772, 2.459, 18.234], [5.639, 2.427, 22.019], [6.75, 7.678, 22.31], [1.914, 5.445, 18.01], [3.374, 9.492, 16.218], [3.211, 5.732, 16.389], [8.299, 9.522, 15.88], [2.719, 0.902, 15.356], [1.691, 1.326, 13.128], [2.896, 4.19, 14.831], [4.918, 2.59, 10.876], [7.025, 9.329, 18.129], [0.17, 7.578, 17.004], [5.879, 0.24, 13.437], [5.219, 0.898, 16.428], [7.634, 3.737, 13.795], [4.943, 8.477, 14.989], [4.943, 3.112, 13.967]]}, "structure_after_r2SCAN": {"cell_angstrom": [10.5, 10.5, 29.0], "elements": "O O O Si O Si O Si O O O Si Si O Si O Si O O Si O O O Si Si O O O Si Si O Si O Si O Si O Si O Si O O Si O Si O O O O Si O O O O O O O O O O Si O Si O Si O O O O O Si O Hf Hf O Hf O O O O O O Hf O Hf Hf O Hf O Hf O O O O O Hf Hf Hf O O Hf O Hf O O O O Hf Hf O O O Hf O O O Hf O O Hf O O O Hf O O O O O O Hf O Hf O O O Hf O O Hf O O Hf O Lu Lu Tl O Tl O Tl O Tl Tl O Tl O O", "tags": "11101001101000111110100100000011100101010110010010110101001111001000111022211212212212111122111211121212112121212212112221222121211121221212122111111111111111", "positions_angstrom": [[2.819, 5.631, 9.827], [3.696, 0.111, 12.134], [4.653, 10.473, 9.686], [3.048, 6.274, 8.4], [8.39, 8.873, 11.653], [3.704, 4.766, 5.935], [3.866, 1.414, 7.445], [3.442, 9.983, 10.696], [0.651, 8.625, 12.174], [5.513, 8.206, 5.32], [7.782, 6.488, 11.31], [8.765, 9.824, 6.253], [5.03, 0.634, 8.262], [2.208, 0.648, 5.496], [2.062, 7.766, 12.017], [6.394, 8.265, 9.933], [5.647, 7.189, 8.957], [5.888, 7.991, 12.514], [8.362, 1.385, 9.8], [8.962, 6.721, 6.444], [4.863, 6.064, 14.138], [8.94, 5.704, 7.724], [10.147, 10.12, 5.408], [4.151, 4.616, 13.752], [7.987, 1.631, 8.239], [7.657, 6.452, 5.473], [0.04, 3.918, 8.881], [5.44, 9.821, 7.371], [5.764, 9.775, 5.764], [8.961, 4.293, 8.52], [2.97, 8.394, 10.817], [7.089, 7.938, 11.383], [0.475, 1.516, 9.126], [3.611, 1.467, 5.845], [2.461, 5.691, 5.332], [4.732, 7.675, 13.688], [8.666, 0.412, 7.443], [8.829, 1.61, 11.343], [1.766, 6.825, 7.579], [0.863, 10.429, 9.016], [6.324, 6.992, 7.518], [8.014, 4.367, 9.81], [2.368, 4.979, 11.198], [6.371, 1.542, 8.312], [6.106, 6.777, 5.912], [9.831, 0.401, 11.872], [8.414, 3.063, 7.59], [5.112, 5.533, 5.509], [2.186, 0.065, 9.89], [1.471, 6.856, 5.97], [5.777, 5.773, 9.757], [10.31, 9.425, 9.774], [4.819, 0.511, 5.168], [3.558, 4.631, 12.244], [8.879, 8.308, 6.849], [6.404, 4.401, 11.953], [3.632, 4.993, 7.555], [3.628, 3.132, 5.522], [1.526, 6.216, 11.856], [9.92, 2.826, 11.248], [9.924, 9.374, 11.361], [3.152, 7.767, 13.227], [1.202, 9.896, 5.915], [1.726, 8.403, 5.435], [6.97, 5.207, 10.73], [1.096, 9.805, 7.519], [4.09, 7.516, 8.598], [7.354, 10.024, 5.436], [7.625, 1.852, 12.327], [1.775, 3.512, 10.798], [0.48, 2.882, 10.022], [10.402, 6.494, 5.702], [4.407, 9.737, 23.476], [9.663, 9.732, 23.489], [5.553, 0.984, 23.91], [3.226, 9.656, 19.717], [1.972, 4.508, 20.282], [0.627, 2.732, 22.092], [4.706, 6.431, 18.13], [5.879, 6.236, 22.092], [5.549, 4.486, 23.906], [7.195, 6.292, 18.312], [4.403, 6.233, 23.476], [8.409, 2.732, 21.906], [6.087, 0.864, 18.389], [1.744, 0.984, 22.374], [7.248, 4.469, 20.219], [0.692, 1.057, 18.64], [4.71, 3.963, 17.09], [8.748, 6.258, 19.72], [0.63, 9.733, 22.093], [8.404, 6.235, 21.905], [4.506, 1.239, 19.507], [9.952, 2.721, 18.229], [4.497, 4.432, 19.825], [1.739, 7.982, 22.37], [6.019, 4.608, 18.541], [3.276, 2.788, 19.836], [4.721, 9.557, 18.15], [3.113, 0.988, 23.849], [0.607, 4.391, 18.678], [0.306, 7.978, 23.904], [3.246, 6.306, 19.755], [5.549, 7.984, 23.907], [9.775, 4.43, 20.189], [9.841, 1.0, 20.167], [8.367, 0.984, 23.867], [5.99, 7.978, 18.751], [4.404, 2.733, 23.478], [7.268, 0.944, 20.155], [3.152, 6.23, 21.887], [2.136, 10.133, 18.066], [1.74, 4.482, 22.371], [3.158, 9.744, 21.889], [2.035, 0.967, 20.267], [5.884, 9.737, 22.097], [8.561, 2.719, 19.794], [2.075, 7.988, 20.141], [3.11, 4.485, 23.845], [9.661, 2.729, 23.488], [0.624, 6.231, 22.088], [7.261, 8.027, 20.281], [8.364, 7.984, 23.862], [6.995, 4.484, 22.388], [0.306, 4.481, 23.906], [9.878, 5.795, 18.069], [3.157, 2.731, 21.888], [9.801, 10.287, 17.959], [3.11, 7.986, 23.839], [9.717, 8.01, 19.696], [8.752, 9.727, 19.732], [2.034, 2.731, 18.256], [9.658, 6.23, 23.487], [2.651, 7.845, 16.196], [8.363, 4.483, 23.862], [8.413, 9.741, 21.906], [4.205, 2.562, 15.765], [0.31, 0.981, 23.909], [4.548, 7.976, 20.119], [6.999, 0.985, 22.391], [7.005, 2.757, 18.311], [5.883, 2.734, 22.098], [6.994, 7.985, 22.388], [2.137, 5.723, 18.088], [3.54, 9.712, 16.321], [3.422, 5.967, 16.463], [8.567, 10.035, 15.977], [2.922, 1.107, 15.422], [1.806, 1.363, 13.202], [3.032, 4.383, 14.918], [5.224, 2.494, 11.105], [7.252, 9.628, 18.191], [0.294, 7.836, 16.971], [5.929, 0.277, 13.606], [5.466, 1.198, 16.477], [7.76, 3.799, 13.828], [4.998, 8.657, 14.913], [5.061, 3.273, 14.031]]}, "run_times": ["melt and quench of 2 cells with the learned potential PET-MAD, 64 runs (158 atoms): 1,978 to 5,809 s each on 4 vCPUs (AMD EPYC, Intel Xeon).", "r²SCAN relaxation, 126 runs (158 atoms): 113 to 1,008 s each on 16 vCPUs (AMD EPYC, Intel Xeon).", "HSE06 single point, 3 runs (158 atoms): 393 to 486 s each on 16 vCPUs (AMD EPYC)."]}